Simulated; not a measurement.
{"step": "MoCl5* → MoCl4* + Cl*", "covered_by": "NH*, 12 in the cell, or 10.7 a nm²", "face": "Mo(110)", "about": "Part of a network of reactions for the thermal atomic layer deposition of Mo on itself. The slab was cut from the crystal at rev-vdW-DF2's lattice (a = 3.149 Å), and is 6.7 Å thick, with its lowest 50% of atoms held. In rev-vdW-DF2's tests of this slab with Cl, CO and an adatom, a finer k-mesh than the energies' moved an energy of adsorption by up to 0.03 eV (1.5%), a wider cell (where the site was the same) by 0.02 eV (0.8%), and more held layers by 0.02 eV (0.9%), where the percentages are of those energies' mean size. ", "method": "Plane-wave PAW DFT in our DFT code. rev-vdW-DF2 made the structures and vibrations, from starts that learned potentials proposed, and r²SCAN+rVV10, optB88-vdW and RPBE are single points on those structures. optB88-vdW is close kin to rev-vdW-DF2, so their agreement shows little. RPBE has no dispersion, so it binds large fragments too weakly, to the slab and to each other. A star marks what is adsorbed. Energies are electronic, with no zero-point energy unless they say so. PET-MAD ran with D3 dispersion. The slab is Mo64, with its lowest 32 atoms held, in a cell of 1.12 nm² by 25 Å, with a dipole correction. Its k-mesh is 2×2 shifted for structures and 3×3 for energies, which are extrapolated from a Gaussian smearing of 0.2 eV. Each energy had a search for lower electronic states. rev-vdW-DF2's also tested for a magnet, and the other methods have spin only where it found one. In a bond or a structure the slab's atoms are marked (s) and the layer's (l), and z is from the slab's highest atom under the layer alone. Atoms count as bonded within 1.22 times the sum of their covalent radii plus 0.1 Å, and hollows of different stacking aren't told apart. Wavenumbers are with the slab held still, so by the reduced mass the stretch of a bond to one of its atoms is too low, by up to about half where that atom is much the lighter. The layer is held still too, so the stretch of a heavy atom's bond to one of its light atoms can be several times too low. The layer's copies are spectators, and whatever the equation names is added to them. Every structure has that same count, which stay whole on the slab but are arranged anew, and its energy is taken against the layer alone, as its own search arranged it, which needn't be the lowest way. What is added can squeeze the spectators into the rest of a small cell, which can cost more than on a wide face at this coverage. Only a metal atom that is added, bare or in a complex, may bond to spectators, and not if one of its ligands is their like. Any other bond to one counts as another species, and so as another step. Whether such a layer would form, or last at a process's temperature, isn't tested here. Each reactant and product is at its lowest found, in a cell of its own with the whole layer. But MoCl5* was sought by landing the free molecule, so a lower form may lie behind a barrier. A path may pass through such a form, and the values still count from the given one.", "the_layer_alone_in_rev-vdW-DF2": {"copies_by_their_bonds": {"N to 3 Mo": 8, "N to 4 Mo": 4}}, "search": "The learned potential PET-MAD began 18 scans and 40 guesses with the bonds half made, tried tops in 32 further arrangements of the spectators, and refined the lowest. DFT tried 2 of its lowest paths, and a lower one may exist. Moves between sites, of the spectators too, are taken to be faster than the step.", "known_errors": ["Against 15 barriers of small molecules on Ru, Rh, Ir and NiAl, derived from measurements (three are those of functionals that match molecular beams, one of them RPBE), the mean absolute error was 0.41 eV (46% of the mean size) in rev-vdW-DF2, 0.50 (55%) in r²SCAN+rVV10, 0.35 (39%) in optB88-vdW and 0.16 (18%) in RPBE. On average rev-vdW-DF2 put the 7 from the gas 0.56 eV (77%) too low, the 5 splittings on the surface 0.29 eV (31%) too low and the 3 recombinations 0.28 eV (22%) too high. In rev-vdW-DF2, 29 differences between them of over 0.2 eV (0.87 on average) were 58% off, and 86% had the right sign. So rev-vdW-DF2 missed our pass mark (0.2 eV and 25%, with differences under 50% off and 85% right in sign). RPBE met it. Trends between faces are barely tested. No measured case had a halogen, a precursor or a large ligand, or was on Mo or a silicide.", "In all 26 whole reactions that were checked against tabulated enthalpies (of metal halides, carbonyls and RuO₄), all four methods put the way from the gaseous precursor to the film too far uphill, by a mean 1.6 to 1.9 eV a molecule (47% to 57% of the mean size). Their spread doesn't show this error, and how it's shared among the steps is unknown.", "That check is of clean faces. Among spectators only two values were checked, water's binding among O on Ru and CO's barrier to burning among O on Rh (with 0.44 of a layer, against the measured 0.5), and the mean absolute error was 0.18 eV (20% of the mean size) in rev-vdW-DF2, 0.33 (37%) in r²SCAN+rVV10, 0.18 (21%) in optB88-vdW and 0.27 (30%) in RPBE. These are too few for a pass.", "A lower arrangement may exist. A fragment that is no step's reactant has seldom had such a start.", "Of 161 random states and tops on covered faces, a search twice as long from another seed found one lower by over 0.1 eV for 29 (18%), by 1.12 eV at most, and only a higher one for 25. It found one for 1 of the 2 that had none.", "In 14 random cases with no spin in the narrower cells, VASP's r²SCAN+rVV10 gave the saddles' heights over their two ends within 0.008 eV of this program's on average (1.0% of their mean size), and 0.04 eV at worst."], "outcome": "The top is a saddle that was converged on DFT's forces, with a negative curvature along its mode. DFT relaxations from its two sides gave the structures before and after it. Those could stop at 0.05 eV/Å, so either may be a shelf and no true minimum.", "top_above_the_reactants_eV": {"covered": {"r²SCAN+rVV10": 1.47, "optB88-vdW": 1.32, "RPBE": 1.93}}, "top_above_the_free_molecule_eV": {"covered": {"r²SCAN+rVV10": -2.12, "optB88-vdW": -1.69, "RPBE": 1.12, "signs": "differ, but only by RPBE's"}}, "entrance": "PET-MAD pressed the molecule through the layer onto the slab and lifted it off in several ways, and DFT relaxed only the highest point of the lowest one or two, with the height of its centre held and springs that keep its bonds from stretching far, which can raise it. A point whose layer then moved by over 0.8 Å is passed over, so the easiest way in may be lower. It lay 3.3 Å from the slab, and at -1.27 eV against the free molecule in rev-vdW-DF2. So no clear barrier over the gas was seen, but the potential may hide one further in.", "rates": {"about": "By transition-state theory, at kT/h over the highest in free energy of the top and the two sides, with no tunnelling, diffusion or count of equivalent paths. Where two fragments meet, a constant is per site, and is to be multiplied by both coverages. The adsorbate's atoms vibrate harmonically on a rigid slab, with imaginary modes and those under 50 cm⁻¹ raised to that, which understates the entropy of what is loosely bound. They leave out the layer's own vibrations and the entropy of its arrangements. The products apart have no energy here, so no rise to them is counted.", "°C": [200, 300, 400], "forward": {"rev-vdW-DF2_zero_point_change_to_the_top_eV": -0.01, "rev-vdW-DF2_prefactor_over_the_top_at_300_°C_per_s": "1.2e+12", "log10_rate_constant_per_s": {"rev-vdW-DF2": [-0.6, 1.6, 3.2], "r²SCAN+rVV10": [-3.5, -0.8, 1.1], "optB88-vdW": [-2.0, 0.5, 2.2], "RPBE": [-8.4, -4.8, -2.3], "range": [7.8, 6.4, 5.5], "range_without_RPBE": [2.9, 2.4, 2.1]}}, "from_the_gas": {"about": "Of an ideal gas that is trapped at every collision, and then either leaves or takes this step, on 15 sites a nm². It assumes a free way to where the path begins, which may be a ready hole in the layer, so the real chance may be orders of magnitude lower.", "collisions_per_site_and_s_at_10_Pa": [4900.0, 4400.0, 4100.0], "log10_chance_per_collision_if_the_way_in_is_free": {"rev-vdW-DF2": [0.0, 0.0, 0.0], "r²SCAN+rVV10": [0.0, 0.0, 0.0], "optB88-vdW": [0.0, 0.0, 0.0], "RPBE": [-19.3, -17.0, -15.4], "range": [19.3, 17.0, 15.4], "range_without_RPBE": [0.0, 0.0, 0.0]}}}, "in_rev-vdW-DF2": {"apart": {"MoCl5*": "Mo to 2 Mo; Cl to 3 Mo; Cl to 2 Mo; Mo to a spectator's N", "MoCl4*": "Mo to 3 Mo; Cl to 1 Mo (×2); Mo to a spectator's N"}, "along_the_path": {"before": {"eV_against_the_top_on_the_structures_mesh": -0.08, "parting_Mo1–Cl4_Å": 2.46, "bonded": "Mo to 3 Mo; Cl to 3 Mo; Cl to 1 Mo; Cl to 2 Mo; Mo to a spectator's N"}, "top": {"eV_against_the_top_on_the_structures_mesh": 0.0, "parting_Mo1–Cl4_Å": 2.69, "bonded": "Mo to 4 Mo; Cl to 3 Mo; Cl to 2 Mo (×2); Mo to a spectator's N"}, "after": {"eV_against_the_top_on_the_structures_mesh": -0.34, "parting_Mo1–Cl4_Å": 3.38, "bonded": "Mo to 3 Mo; Cl to 3 Mo (×2); Cl to 2 Mo; Mo to a spectator's N"}}, "at_the_top": {"bonds_to_the_slab_Å": {"Mo1–Mo(s)": [2.57, 2.79, 3.3, 3.45], "Cl2–Mo(s)": [2.62, 2.62, 2.65], "Cl4–Mo(s)": [2.55, 2.77], "Cl5–Mo(s)": [2.56, 2.66]}, "own_bonds_Å": {"Mo1–Cl2": 2.67, "Mo1–Cl3": 2.39, "Mo1–Cl4": 2.69, "Mo1–Cl5": 2.42, "Mo1–Cl6": 2.52}, "bader_charge_e": -1.51, "bader_charges_e": {"Mo1": 1.23, "Cl2": -0.53, "Cl3": -0.56, "Cl4": -0.55, "Cl5": -0.5, "Cl6": -0.6}, "work_function_eV": {"the_layer_alone": 2.9, "with_it": 4.76}, "wavenumbers_cm-1": "52i 70 75 103 126 142 152 162 174 183 194 205 217 234 243 255 295 335", "to_the_nearest_spectators_Å": ["Mo1–N(l) 2.23", "Cl3–H(l) 2.29", "Cl5–N(l) 2.65"], "structure_Å": "Mo1 0.00 0.00 2.20; Cl2 -2.42 1.09 1.97; Cl3 0.22 1.84 3.71; Cl4 2.65 0.48 2.19; Cl5 1.20 -2.10 2.22; Cl6 -1.03 -1.13 4.20; Mo(s) -0.26 -2.46 0.02; Mo(s) -1.15 0.13 -0.10; Mo(s) 1.60 0.02 -0.09; Mo(s) 0.73 2.46 -0.11; Mo(s) -3.89 0.43 -0.14; Mo(s) -2.01 2.71 -0.05; Mo(s) 3.63 2.10 0.17; Mo(s) 2.47 -2.63 0.05; N(l) -1.46 -1.42 1.29; H(l) -0.50 3.38 2.17; N(l) 2.17 -4.35 1.22"}}, "notes": ["The clean face's top is no saddle.", "Where a top lies below the reactants or the products, the barrier is only the rise to the higher of those."], "doubts": ["Some of these results are doubtful; see the notes after them."], "notes_on_the_results": {"doubts": ["In rev-vdW-DF2 1 of 6 starts of MoCl5* didn't stay as they were. The lowest of those became MoCl4* + Cl*, 0.44 eV above the given state, which may be short-lived.", "In rev-vdW-DF2 2 of 4 starts of MoCl5* on the clean face didn't stay as they were. The lowest of those became MoCl* + 4 Cl*, 1.61 eV below the given state, which may be short-lived.", "On PET-MAD 62 of 64 starts of MoCl5* on the clean face broke up, so it may split as it lands. Its state is only the lowest that stayed whole.", "In rev-vdW-DF2 1 of 5 starts of MoCl4* didn't stay as they were. The lowest of those became MoCl3* + Cl*, 0.45 eV below the given state, which may be short-lived.", "In rev-vdW-DF2 4 of 5 starts of MoCl4* on the clean face didn't stay as they were. The lowest of those became MoCl2* + 2 Cl*, 0.98 eV below the given state, which may be short-lived.", "On PET-MAD 63 of 64 starts of MoCl4* on the clean face broke up, so it may split as it lands. Its state is only the lowest that stayed whole."]}, "run_times": ["a search for a fragment's layers with the learned potential PET-MAD (100 atoms): 1,037 s on 16 vCPUs (AMD EPYC).", "anneals by molecular dynamics, and relaxations with a learned potential, and not DFT (88 atoms): 86 s on one shared H100.", "relaxations with a learned potential, and not DFT (88 atoms): 1 s on one shared H100.", "rev-vdW-DF2 relaxation of a slab in our DFT code, 5 runs (88 atoms): 40 to 92 s each on 16 vCPUs (AMD EPYC).", "rev-vdW-DF2 single point on a slab in our DFT code, with a search for lower electronic states, 4 runs (88 to 94 atoms): 22 to 318 s each on 16 vCPUs (AMD EPYC).", "a search for a fragment's poses with the learned potential PET-MAD (70 atoms): 334 s on 16 vCPUs (AMD EPYC).", "a search for a step's saddles with the learned potential PET-MAD, 2 runs (70 to 94 atoms): 622 to 656 s each on 16 vCPUs (AMD EPYC).", "a search for a fragment's poses among spectators with the learned potential PET-MAD (94 atoms): 709 s on 16 vCPUs (AMD EPYC).", "rev-vdW-DF2 search for a saddle and its ends in our DFT code, with the learned potential PET-MAD choosing the steps (94 atoms): 544 s on 16 vCPUs (AMD EPYC).", "r²SCAN+rVV10 single point on a slab in our DFT code, with a search for lower electronic states, 2 runs (88 to 94 atoms): 134 to 150 s each on 16 vCPUs (AMD EPYC).", "optB88-vdW single point on a slab in our DFT code, with a search for lower electronic states, 2 runs (88 to 94 atoms): 40 to 52 s each on 16 vCPUs (AMD EPYC).", "RPBE single point on a slab in our DFT code, with a search for lower electronic states, 2 runs (88 to 94 atoms): 44 to 45 s each on 16 vCPUs (AMD EPYC).", "rev-vdW-DF2 force constants of an adsorbate by finite differences in our DFT code (94 atoms): 747 s on 16 vCPUs (Intel Xeon)."]}